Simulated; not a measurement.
{"formula": "Sr3P3N7", "space_group": "P2/c", "property": "large polarons", "method": {"name": "r²SCAN, by Fröhlich's model and Feynman's solution of it, from the band masses, the Born charges and the vibrations at Γ", "program": "dft", "known_error": "In our tests on six simple semiconductors and halides, the electrons' coupling lay within 20% of the value that follows from measurements in five (listed by Devreese, arXiv:cond-mat/0004497) and was half of it in CuCl (whose measured phonon we took from memory), and holes, edges of d or f bands and compounds of Pb, Bi or Po weren't tested."}, "notes": ["Masses are in electron masses, at the polar phonons' energy from each band edge, and α is the Fröhlich coupling. The model leaves out short-range forces, which can trap a carrier whatever its α.", "Here k is in the reciprocal vectors of the cell that is given.", "The remaining notes are on the crystal's structure and ground state.", "The gap in r²SCAN is typically 20 to 30% too narrow, by our tests."], "values": {"electron_frohlich_coupling": 3.16, "electron_polaron_binding_meV": 190, "electron_polaron_mass_m_e": 3.4, "hole_frohlich_coupling": 3.8, "hole_polaron_binding_meV": 227, "hole_polaron_mass_m_e": null, "mean_longitudinal_polar_phonon_meV": 57}, "structure": {"cell": {"a": 6.897, "b": 7.439, "c": 7.09, "beta": 104.86}, "sites": [["Sr", "2e", 0, 0.0387, 0.25], ["Sr", "4g", 0.2371, 0.3964, 0.9497], ["P", "2f", 0.5, 0.1313, 0.25], ["P", "4g", 0.3257, 0.2068, 0.5754], ["N", "2f", 0.5, 0.7004, 0.25], ["N", "4g", 0.1094, 0.283, 0.5694], ["N", "4g", 0.3267, 0.014, 0.0996], ["N", "4g", 0.3826, 0.2669, 0.3667]], "relaxed_in": "r²SCAN", "starting_structure": "a calculated one from the Open Quantum Materials Database"}, "ground_state": {"method": "r²SCAN", "program": "dft", "energy_above_hull_meV_per_atom": 0, "magnetic_order": "none"}, "notes_on_the_results": {"notes": ["ε∞ is 4.26 and ε₀ is 12.6, and 1/ε∞ − 1/ε₀, as a mean over directions, is 0.156. The longitudinal polar modes that screen most lie between 25 and 143 meV. One mean stands for them only roughly.", "Electrons, at the zone-boundary point k = (0.5, 0.5, 0): the conductivity mass is 1.7, and α uses ⟨√m⟩² = 1.5. Summed over the polar modes, α is 3.16, and with a mean phonon of 57 meV the length √(ħ/2mω) is 6.6 Å. The polaron is bound by 190 meV, and its mass is 3.4. Another valley at a point near k = (0.11, 0, 0.42), 0.07 eV further from the gap, is left out.", "Holes, at a point near k = (0.09, 0.47, −0.46): the conductivity mass is 1.9, and α uses ⟨√m⟩² = 2.2. Summed over the polar modes, α is 3.80, and with a mean phonon of 57 meV the length √(ħ/2mω) is 5.6 Å. The polaron is bound by 227 meV, and its mass is 5.7. With the band's anisotropy, the coupling adds to the polaron's mass, to first order, as α = 4.78 would in a round band. By direction and band, the masses run from about 0.91 to 10 or more, so one mass stands for them only roughly. So heavy a carrier, with so short a length, may really be a small polaron, which this model doesn't describe. The band is no ellipsoid, and by a rough estimate its warping could change the polaron's mass by over a fifth. So the polaron's mass counts as no value. By another interpolation of the bands, summed over the whole zone with any other valleys, the conductivity mass is about 1.7 instead.", "Each band within 0.12 eV of an edge is calculated out to 0.4 Å⁻¹ from it, and interpolated smoothly between the calculated directions. The conductivity mass is from the carriers' mean squared speed in those bands, by Boltzmann's weights. Their kT is set to two fifths of the phonons' energy, so that a parabolic band's current would be carried at that energy.", "For the coupling and the range of masses, a band is taken as a parabola in each direction, which understates α and the polaron's mass where it flattens further out. Where it doesn't reach the phonons' energy, the parabola is fitted where it comes nearest to that, and is rough. In the coupling, a split-off band counts by its Boltzmann factor at 300 K, or is left out if it's over 0.04 eV away and flat in some direction. A polaron's mass is the conductivity mass times the factor that Feynman's whole solution gives for the ellipsoid that best fits its band."]}, "run_times": {"this_property": ["r²SCAN DFPT Γ-point phonons, permittivity and Born charges with their ground state (26 atoms, 30 k-points, further k-points of its own for the field's response): 57 s on 16 vCPUs (AMD EPYC).", "r²SCAN single point with band energies, 4 runs (26 atoms, 30 k-points): from 7 s (bands at 19 k-points) to 31 s (bands at 393 k-points) on 16 vCPUs (AMD EPYC), summing to 66 s.", "r²SCAN single point with band energies, 2 runs (26 atoms, 30 k-points): 12 s (bands at 1 k-point) and 14 s (bands at 9 k-points) on 4 vCPUs (AMD EPYC).", "Together these used 35 vCPU-minutes."]}}